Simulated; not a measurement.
{"formula": "TiPd3", "space_group": "Pm-3m", "property": "lattice thermal conductivity", "of": {"temperature_K": 300}, "method": {"name": "the phonons' Boltzmann equation with three-phonon, four-phonon and isotope scattering but none by electrons, and wave-like tunnelling between branches, on forces from r²SCAN", "program": "The DFT code, phono3py 4.13 and FourPhonon 1.3, with our own scripts for the force constants", "known_error": "In our test on six metals, against the lattice's part in published calculations that have the electrons' scattering, three came within 15% and three were about 2 to 4 times too high, and four carbides and nitrides that we checked for their high values were 4 to 9 times too high."}, "notes": ["The conductivity is a mean over directions, for the perfect lattice as it is at 0 K, whether or not that survives to this temperature.", "The force constants were fitted to the forces in 72 randomly displaced supercells, without the long-range forces of Born charges, which need a gap.", "In r²SCAN the crystal has no gap, or one of under 0.1 eV. Heat that electrons carry, which is most of a good metal's, is left out, and so is their scattering of phonons. In our test, InAs, InSb and black phosphorus, whose calculated gaps are under 0.1 eV, came within 13% of their measured conductivities. Cu, TiC and θ-TaN came within 15% of the lattice's part in published calculations that have that scattering, but W was 4 times as high. Al was about 2 to 3.5 times as high as published even without it. TiN, HfN, TaC and NbC, which were checked for their high values, were 4 to 9 times as high as published lattice parts.", "The strongest bonds set the cubic forces' share, which says little of a loosely held atom.", "The carriers' medians are weighted by the heat that each mode carries, and that of the free path needn't be the product of the other two. These medians follow whichever modes still carry the heat, so more scattering can raise them.", "Branches are counted from the lowest at each wavevector.", "The phonons' mesh has 3,375 wavevectors, and a listed mode's share of the heat is that of all its equivalent wavevectors together. The modes nearest Γ also stand for the longer waves that the mesh misses, so their shares, and those of the lowest frequencies, depend on the mesh.", "Tunnelling between branches is in the conductivity, and is left out of the shares of the heat and of the medians.", "The grains' walls are taken to scatter every phonon.", "The heat capacity and the diffusivity too are the vibrations' alone.", "The supercells' electrons are smeared by 0.2 eV, which weakens any anomaly that comes from the Fermi surface.", "Wavevectors q are in the reciprocal axes of the conventional cell.", "The remaining notes are on the crystal's structure and ground state.", "A real form can lie above another if it is made at high pressure or temperature. DFT can also misrank two forms, as r²SCAN puts rutile above anatase, and hcp Co above bcc."], "caution": "The crystal's structure or ground state is in some doubt; see the notes after the results.", "structure": {"cell": {"a": 3.893}, "sites": [["Ti", "1a", 0, 0, 0], ["Pd", "3c", 0, 0.5, 0.5]], "relaxed_in": "r²SCAN", "starting_structure": "a calculated one from the Materials Project"}, "values": {"conductivity_W_per_m_K": 7.7, "isotopically_pure_conductivity_W_per_m_K": 8.0, "conductivity_in_100_nm_grains_W_per_m_K": 6.3, "frequency_below_which_heat_is_carried_in_100_nm_grains_cm-1": {"50%": 109, "90%": 175}, "percent_of_heat_by_the_lowest_three_branches_in_100_nm_grains": 61, "lattice_thermal_diffusivity_mm2_per_s": 2.9, "isochoric_heat_capacity_MJ_per_m3_K": 2.67, "heat_carriers": {"median_free_path_nm": 10, "median_speed_km_per_s": 2.3, "median_lifetime_ps": 4.5, "percent_of_heat_capacity_that_carries_half_the_heat": 5.8}, "frequency_below_which_heat_is_carried_cm-1": {"50%": 100, "90%": 170}, "percent_of_heat_by_frequency_cm-1": {"0 to 20": 3, "20 to 40": 12, "40 to 60": 9, "60 to 80": 11, "80 to 100": 15, "100 to 120": 13, "120 to 140": 10, "140 to 160": 12, "160 to 180": 9, "180 to 200": 4, "over 200": 2}, "percent_of_heat_by_branch": {"1": 17, "2": 19, "3": 30, "4": 6, "5": 3, "6": 6, "7 to 12": 18}, "modes_that_carry_the_most_heat": [{"branch": 3, "at": "q = (1/15, 0, 0)", "equivalent_wavevectors": 6, "frequency_cm-1": 30, "speed_km_per_s": 5.1, "lifetime_ps": 72, "percent_of_heat": 5.7}, {"branch": 3, "at": "q = (1/15, 1/15, 0)", "equivalent_wavevectors": 12, "frequency_cm-1": 45, "speed_km_per_s": 5.3, "lifetime_ps": 16, "percent_of_heat": 2.4}, {"branch": 1, "at": "q = (1/15, 1/15, 0)", "equivalent_wavevectors": 12, "frequency_cm-1": 20, "speed_km_per_s": 2.5, "lifetime_ps": 56, "percent_of_heat": 1.8}, {"branch": 3, "at": "q = (1/5, 2/15, 1/15)", "equivalent_wavevectors": 48, "frequency_cm-1": 109, "speed_km_per_s": 4.2, "lifetime_ps": 6.1, "percent_of_heat": 1.6}, {"branch": 3, "at": "q = (2/15, 1/15, 0)", "equivalent_wavevectors": 24, "frequency_cm-1": 67, "speed_km_per_s": 4.9, "lifetime_ps": 7.6, "percent_of_heat": 1.5}, {"branch": 1, "at": "q = (1/15, 0, 0)", "equivalent_wavevectors": 6, "frequency_cm-1": 19, "speed_km_per_s": 3.3, "lifetime_ps": 38, "percent_of_heat": 1.3}, {"branch": 2, "at": "q = (1/15, 0, 0)", "equivalent_wavevectors": 6, "frequency_cm-1": 19, "speed_km_per_s": 3.3, "lifetime_ps": 38, "percent_of_heat": 1.3}, {"branch": 2, "at": "q = (1/15, 1/15, 0)", "equivalent_wavevectors": 12, "frequency_cm-1": 27, "speed_km_per_s": 3.3, "lifetime_ps": 21, "percent_of_heat": 1.2}], "heat_capacity_weighted_anharmonic_linewidth_percent_of_frequency": 1.3, "cubic_forces_at_classical_thermal_displacements_percent_of_harmonic": 17, "four_phonon_percent_of_heat_carrying_phonons_scattering": 9, "tunnelling_percent_of_conductivity": 3}, "ground_state": {"method": "r²SCAN", "program": "dft", "energy_above_hull_meV_per_atom": 9, "magnetic_order": "none"}, "notes_on_the_results": {"notes": ["The conductivity would be 11% higher without four-phonon scattering, and 4% lower in the relaxation-time approximation.", "Our own correction for the longest sound waves, which phono3py's mesh samples poorly, gives 6% of the conductivity.", "Tunnelling isn't calculated again for the mean values without four-phonon scattering, with one isotope of each element and in grains, but is held at 0.21 W/(m K).", "By the fitted force constants, the lowest optical mode at Γ is 138 cm⁻¹, with 100% of its kinetic energy on Pd; and the lowest mode of the waves that double the cell, at R, is 65 cm⁻¹, with 100% of its kinetic energy on Pd.", "A separate calculation of its harmonic spectrum, by frozen waves, found no imaginary mode at its own wavevectors.", "The remaining notes are on the crystal's structure and ground state.", "The crystal lies 9 meV per atom above another structure of this formula, one from the Materials Project in space group P6_3/mmc."]}, "run_times": {"this_property": ["Drawing of randomly displaced supercells: 1 s on 4 vCPUs (AMD EPYC).", "r²SCAN single point, 70 runs: from 10 s (16 atoms, 84 k-points) to 45 s (32 atoms, 80 k-points) on 16 vCPUs (AMD EPYC), summing to 28 min.", "r²SCAN single point, 6 runs (16 atoms): from 23 s (4×4×4 k-mesh) to 34 s (75 k-points) on 4 vCPUs (AMD EPYC), summing to 2.8 min.", "phono3py and FourPhonon, phonon Boltzmann transport with three-phonon scattering and randomly sampled four-phonon processes, after a fit of force constants to given forces (4 atoms, 3,375 three-phonon q-points): 78 s on 16 vCPUs (AMD EPYC).", "Together these used 7.9 vCPU-hours."]}}